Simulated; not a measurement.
{"formula": "Rb2B4O5(OH)4·H2O", "space_group": "P-1", "property": "relaxed structure and formation energy", "method": {"name": "r²SCAN", "program": "dft", "known_error": "On oxides and halides in our tests, it missed measured formation enthalpies by 0.07 eV per atom and volumes by 1% on average. Its competing phases and elements may have used any of our builds. Put on one zero, their energies agreed within 0.13 meV per atom in nine of ten, but about one magnetic run in fifty ended in another state."}, "notes": ["A learned potential took the relaxation's first steps, and DFT finished it. No distortion of lower symmetry was looked for, except any that an order of spins or orbitals brings, so the crystal may be unstable against one.", "The hull is built from a list of measured and predicted phases of these elements, in the same method. Most of those were relaxed by a learned potential and then loosely by DFT, which in a few left the potential's cell as it was.", "The formation energy leaves out zero-point energy, which matters with so much hydrogen.", "A label such as Rb1 counts that element's sites, in the structure's order.", "The formation energy is relative to bcc Rb, H₂ molecules, α-rhombohedral B and O₂ molecules.", "Our list of phases has no other structure of this formula, so none was compared.", "The gap in r²SCAN is typically 20 to 30% too narrow, by our tests."], "values": {"formation_energy_eV_per_atom": -1.958, "energy_above_hull_meV_per_atom": 0, "cohesive_energy_eV_per_atom": 5.08, "band_gap_eV": 5.8, "gap_is_direct": false, "least_direct_gap_eV": 5.84, "density_g_per_cm3": 2.65, "volume_Å3_per_atom": 10.84, "magnetic_order": "none", "dimensions_of_bonding": 3, "is_polar": false, "nearest_neighbours_Å": {"H–O": 0.97, "B–O": 1.36, "Rb–O": 2.86}, "neighbours": {"Rb1 and Rb2": "9 O at 2.86 to 3.46 Å [more O from 3.72 Å]", "H1, H2, H3, H4 and H5": "1 O at 0.97 to 0.99 Å, facing 1 O at 1.76 to 1.91 Å (O–H···O 152 to 175°)", "H6": "1 O at 0.99 Å, facing 1 O at 1.72 Å (O–H···O 173°)", "B1 and B3": "3 O at 1.36 to 1.39 Å", "B2 and B4": "4 O at 1.44 to 1.51 Å", "O1, O5 and O7": "1 H at 0.97 to 0.99 Å, 1 B at 1.38 to 1.45 Å and 2 Rb at 2.96 to 3.27 Å", "O2 and O3": "2 B at 1.36 to 1.51 Å (119° apart) and 2 Rb at 2.86 to 3.04 Å", "O4": "1 H at 0.98 Å, 1 B at 1.44 Å and 3 Rb (1 at 2.92, 1 at 2.98 and 1 at 3.46 Å)", "O6, O8 and O9": "2 B at 1.36 to 1.51 Å (111 to 120° apart) and 1 Rb at 2.95 to 3.23 Å", "O10": "2 H at 0.97 and 0.99 Å (109° apart) and 2 Rb at 2.93 and 3.20 Å (Rb–O–Rb 82°)"}, "shortest_distances_of_other_pairs_Å": {"Rb–B": 3.46, "Rb–Rb": 3.95}, "lowest_mixture_of_other_formulas": [{"formula": "Rb2B4O5(OH)4", "space_group": "Pbcn", "share_of_atoms": 0.864, "formation_energy_eV_per_atom": -2.098, "structure_is_by_analogy": true}, {"formula": "H2O", "space_group": "Cmc2_1", "share_of_atoms": 0.136, "formation_energy_eV_per_atom": -1.045, "structure_is_from": "the Materials Project"}], "energy_above_that_mixture_meV_per_atom": -4}, "structure": {"cell": {"a": 7.247, "b": 8.027, "c": 9.154, "alpha": 68.27, "beta": 86.82, "gamma": 74.92}, "sites": [["Rb", "2i", 0.0923, 0.1168, 0.2087], ["Rb", "2i", 0.2027, 0.5889, 0.1954], ["H", "2i", 0.0969, 0.7488, 0.4952], ["H", "2i", 0.3506, 0.6562, 0.8231], ["H", "2i", 0.3697, 0.9235, 0.0568], ["H", "2i", 0.3664, 0.6386, 0.5217], ["H", "2i", 0.4525, 0.2118, 0.3653], ["H", "2i", 0.5031, 0.1015, 0.2489], ["B", "2i", 0.1596, 0.238, 0.5732], ["B", "2i", 0.2729, 0.1171, 0.8502], ["B", "2i", 0.3011, 0.4274, 0.8213], ["B", "2i", 0.4675, 0.2654, 0.6467], ["O", "2i", 0.0218, 0.2755, 0.4579], ["O", "2i", 0.127, 0.1502, 0.7271], ["O", "2i", 0.2223, 0.2835, 0.8979], ["O", "2i", 0.2649, 0.9511, 0.9817], ["O", "2i", 0.2666, 0.5736, 0.8731], ["O", "2i", 0.3224, 0.2925, 0.524], ["O", "2i", 0.3462, 0.746, 0.4221], ["O", "2i", 0.4138, 0.4313, 0.695], ["O", "2i", 0.4644, 0.1014, 0.7839], ["O", "2i", 0.4726, 0.2258, 0.2558]], "relaxed_in": "r²SCAN", "before_relaxation": {"source": "a guess, made by putting other elements into another crystal's structure, and relaxing or resizing it with learned potentials", "space_group": "P-1", "cell": {"a": 7.297, "b": 7.993, "c": 9.151, "alpha": 68.47, "beta": 87.81, "gamma": 75.15}, "sites": [["Rb", "2i", 0.0873, 0.1229, 0.202], ["Rb", "2i", 0.2068, 0.5921, 0.1972], ["H", "2i", 0.1, 0.7621, 0.4949], ["H", "2i", 0.3561, 0.657, 0.8221], ["H", "2i", 0.3696, 0.9275, 0.0586], ["H", "2i", 0.371, 0.6413, 0.5185], ["H", "2i", 0.447, 0.2066, 0.3646], ["H", "2i", 0.4996, 0.1006, 0.2454], ["B", "2i", 0.1545, 0.2321, 0.5741], ["B", "2i", 0.2695, 0.1186, 0.8511], ["B", "2i", 0.2997, 0.4307, 0.8183], ["B", "2i", 0.4602, 0.2644, 0.6465], ["O", "2i", 0.0175, 0.2626, 0.4594], ["O", "2i", 0.1229, 0.1496, 0.7284], ["O", "2i", 0.2202, 0.2878, 0.8954], ["O", "2i", 0.2635, 0.954, 0.9843], ["O", "2i", 0.2711, 0.5764, 0.871], ["O", "2i", 0.3148, 0.288, 0.5242], ["O", "2i", 0.3548, 0.7493, 0.4197], ["O", "2i", 0.4085, 0.4328, 0.6922], ["O", "2i", 0.4584, 0.1016, 0.7853], ["O", "2i", 0.4645, 0.2247, 0.2546]]}}, "notes_on_the_results": {"notes": ["Through their 3 O, B1 and B3 each share corners with 2 B (B–O–B 118 to 120°). Through their 4 O, B2 and B4 each share corners with 3 B (B–O–B 111 to 120°). That count leaves out Rb.", "The relaxed crystal is itself among the listed phases, one built by analogy with a form of KH₃B₂O₅.", "No moments survive from a start with parallel spins.", "The band gap is indirect, from the zone-boundary point k = (0.5, 0, 0) to Γ. The least direct gap lies at Γ. Here k is in the reciprocal axes of the conventional cell."]}, "run_times": {"relaxation_and_ground_state": ["The learned potential PET-MAD, first guess at the structure, which DFT may not use (44 atoms): 32 s on 4 vCPUs (AMD EPYC).", "r²SCAN single point, 2 runs (44 atoms): 14 s (24 k-points, spin-polarised) and 49 s (100 k-points) on 16 vCPUs (Intel Xeon).", "r²SCAN relaxation (44 atoms, 24 k-points, 7 steps): 22 s on 16 vCPUs (Intel Xeon).", "r²SCAN single point with band energies, 2 runs (44 atoms, 24 k-points): 16 s (bands at 29 k-points) and 39 s (bands at 107 k-points) on 16 vCPUs (Intel Xeon).", "Together these used 39 vCPU-minutes."]}}